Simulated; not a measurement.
{"formula": "CuZnTe2", "space_group": "I-42d", "property": "optical response and colour of a metal", "method": {"name": "r²SCAN+rVV10", "program": "dft", "known_error": "In our tests on 21 metals, its reflectance near 633 nm missed the measured one by 4 percentage points in the median, but by 19 to 28 in copper, TiN and AuAl₂, and in an earlier test by 38 in VN."}, "notes": ["The spectrum is that of independent particles, without local fields or spin–orbit coupling. The free electrons' damping isn't calculated, but taken as 0.1 eV. The transitions between bands are smeared by 0.1 eV, and their lifetimes, which would smooth peaks and dips, are left out.", "A reflectance is a flat surface's at normal incidence, and the colour is that of its mirror reflection in daylight. They and ε are means over polarisations. The film is free-standing and has that mean ε, and the sunlight is AM1.5G. The sphere is far smaller than the wavelength, and a value for a range is a mean over photon energy. The dip is the lowest clear local minimum from 390 to 750 nm, and its place is only rough.", "r²SCAN+rVV10 puts the filled d bands of Cu too high, so any transitions from them begin too low, in a true metal by some tenths of an eV.", "The lowest plasmon is taken as the first energy at which ε₁ rises through zero with an ε₂ under 2, or under 5 if that zero is sharp. The strongest peak of energy loss can lie far higher."], "structure": {"cell": {"a": 5.94, "c": 11.884}, "sites": [["Cu", "4a", 0, 0, 0], ["Zn", "4b", 0, 0, 0.5], ["Te", "8d", 0.237, 0.25, 0.125]], "relaxed_in": "r²SCAN+rVV10", "starting_structure": "a calculated one from the Alexandria database"}, "values": {"unscreened_plasma_energy_of_free_electrons_eV": 3.99, "least_unscreened_plasma_energy_over_polarisations_eV": 3.87, "polarisation_of_plasmon_and_onset": "none, as they are those of the mean ε", "lowest_plasmon_eV": 1.88, "interband_onset_eV": null, "width_of_clear_window_above_plasmon_eV": 1.07, "reflectance_percent": {"450 nm": 17, "550 nm": 8, "633 nm": 5, "650 nm": 10}, "permittivity_at_633_nm": {"ε1": 0.83, "ε2": 0.89}, "dip_in_reflectance": {"wavelength_nm": 620, "reflectance_percent": 4}, "interband_ε2": {"0.5 eV": 14, "0.75 eV": 22, "1 eV": 8.0, "1.25 eV": 3.8, "1.5 eV": 1.9, "2 eV": 0.72, "3 eV": 1.2, "5 eV": 13}, "colour_CIELAB": {"L*": 34, "a*": 3, "b*": -23, "C*": 23}, "sunlight_absorbed_by_an_opaque_piece_percent": 54, "daylight_through_a_10_nm_film_percent": 89, "width_of_hyperbolic_range_eV": 0.0, "absorption_of_a_small_sphere_in_water_um2_per_um3": {"400 to 700 nm": 6.5, "700 to 1350 nm": 31}, "mean_interband_ε2_from_800_to_2500_nm": 11}, "ground_state": {"method": "r²SCAN+rVV10", "program": "dft", "energy_above_hull_meV_per_atom": 51, "magnetic_order": "none"}, "notes_on_the_results": {"notes": ["The free electrons' plasma energy is 3.99 eV (3.9 across c and 4.2 along c). With the transitions between bands, the lowest plasmon lies at 1.88 eV, where the mean ε₁ rises through zero and ε₂, with the free electrons' part, is 0.92. By axis, the lowest plasmons are: 1.87 eV across c and 1.88 eV along c.", "Up to 8 eV, the mean ε₂ of the transitions between bands has local peaks of 25 at 0.7 eV, 0.91 at 2.3 eV and 14 at 5.0 eV. It is already over 1 at 0.3 eV, the lowest energy that is looked at, so no onset is given. But it falls under 1 higher up. Counting only energies below 5 eV, it stays there longest from 1.71 eV, and that stretch ends at 2.95 eV. It stays under 1 from the plasmon up to 2.95 eV, which is a clear window of 1.07 eV.", "Between 0.5 and 5 eV, a small sphere of it in water absorbs with its most prominent peak at 1.62 eV, where its cross-section for each volume is 102 μm² per μm³ and ε is −3.3 + 1.5i. The sphere's plasmon needs ε₁ near −3.5 and a small ε₂.", "From 5.43 eV to 5.57 eV, ε₁ is negative for one polarisation and positive for another, and that is the widest of several such stretches. But to count as hyperbolic it has to be larger in size than ε₂ in both, and no such range is 0.05 eV wide. Within that stretch it comes nearest at 5.56 eV, where ε is 0.16 + 8.4i across c and −0.17 + 7.1i along c."]}, "run_times": {"this_property": ["r²SCAN+rVV10 single point with independent-particle optics (8 atoms, 288 k-points, 144-point k-mesh for the optics, 122 bands, k·p interpolation between the k-points): 54 s on 4 vCPUs (AMD EPYC)."]}}